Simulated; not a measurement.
{"material": "amorphous Al₅₈Si₄₂ oxynitride with 18% N", "family": "silicate glasses and oxynitrides", "design": {"base": "Al", "second": "Si", "second_percent": 42, "third": null, "third_percent": 0, "fourth": null, "fourth_percent": 0, "nitrogen": 18}, "nominal_atomic_percent": {"Al": 22.58, "N": 10.99, "O": 50.08, "Si": 16.35}, "method": "One cell of this glass, which learned potentials quenched from the melt and DFT then relaxed. One cell's values scatter about the glass's. Springs kept the hot anions from pairing. So fast a quench leaves more disorder than a real glass has, and the composition may really crystallise or unmix. VASP then calculated the cells in r²SCAN+rVV10 at one k-point, without spin. A cell counts as relaxed if no force is over 0.15 eV/Å. A learned potential proposes how the ions follow a strain or a field, and directions in which it slides are pinned. That can leave one cell's modulus a fifth too high. The moduli are Voigt's averages, an upper bound. Neighbours are counted within 1.32 times the cation's usual distance to its three nearest anions, and their means are over the cations. The mean bond length averages each kind of bond's median. The formation energy is from the elements' crystals and molecules, whose runs had their own cutoff and k-meshes, with no correction. The electrons' responses are plain r²SCAN's. The spectrum is of independent electrons on a finer mesh, with the empty bands raised by HSE06's shift. Tauc's line is fitted where α is 30,000 to 200,000 per cm, and no gap is given where it ends well below the cells' lowest transitions. The index is at 633 nm, from ε∞ in a finite field, with that spectrum's dispersion.", "check_against_measurements": {"summary": "Against measurements on dense films and bulk glasses of oxides and oxynitrides, this method's mean error, and its root-mean-square error in a change, were: density 1% low and 5% (45 cases); Young's modulus 18% low and 21% (29 cases); index 1% high and 3% (34 cases); dielectric constant κ 3% low and 37% (76 cases); Tauc gap 13% low and 23% (31 cases, and 1 with no value). Over amorphous materials of all sorts, they were 1% high and 2% for 50 bond lengths, and 1% high and 13% for 53 coordination numbers. No formation energy or thermal conductivity was compared.", "properties": {"density": {"bar": "met", "least_change_taken_as_resolved": "12%"}, "Young's modulus": {"bar": "missed, with an error in a change of 21% (23% among films), against a bar of 11% and 64% for predicting no change", "least_change_taken_as_resolved": "26%"}, "refractive index": {"bar": "missed, with an error in a change of 4.1% among films, against a bar of 3.5% and 19% for predicting no change", "least_change_taken_as_resolved": "7%"}, "dielectric constant κ": {"bar": "missed, with an error in a change of 37% (45% among films), against a bar of 15% and 90% for predicting no change", "least_change_taken_as_resolved": "57%"}, "Tauc gap": {"bar": "missed, with an error in a change of 23%, against a bar of 9% and 39% for predicting no change", "least_change_taken_as_resolved": "26%"}, "mean bond length": {"bar": "missed, with an error in a change of 2.7% among films, against a bar of 2% and 22% for predicting no change", "least_change_taken_as_resolved": "4%"}, "mean coordination number": {"bar": "missed, with an error in a change of 13% (15% among films), against a bar of 10% and 69% for predicting no change", "least_change_taken_as_resolved": "17%"}}}, "atoms_in_the_cell": {"Al": 23, "N": 11, "O": 52, "Si": 17}, "density_g_per_cm3": 2.935, "youngs_modulus_gpa": 153.312, "mean_coordination": 4.275, "mean_bond_length_angstrom": 1.757, "formation_energy_ev_per_atom": -2.734, "static_dielectric_constant": 6.864, "refractive_index": 1.694, "tauc_gap_ev": 5.595, "bulk_modulus_gpa": 104.884, "shear_modulus_gpa": 61.013, "electronic_dielectric_constant": 2.822, "hse06_gap_between_levels_at_gamma_ev": 4.992, "failures": [], "structure_from_the_learned_potential": {"cubic_cell_side_angstrom": 10.572, "positions_angstrom": {"Al": [[4.345, 2.815, 7.446], [3.019, 9.584, 3.769], [9.711, 0.891, 6.674], [9.127, 10.554, 9.095], [8.595, 7.068, 2.788], [9.28, 7.683, 8.656], [2.294, 6.702, 4.336], [3.769, 1.763, 3.27], [8.18, 9.663, 4.065], [1.224, 9.363, 8.195], [1.679, 6.856, 9.638], [2.672, 9.566, 0.754], [9.61, 3.631, 2.145], [0.098, 9.456, 1.921], [1.18, 2.856, 8.231], [3.335, 1.86, 0.132], [8.162, 2.604, 10.114], [8.135, 6.658, 5.587], [7.379, 5.22, 0.593], [10.372, 8.306, 5.707], [3.44, 5.445, 7.372], [1.555, 2.712, 5.48], [3.244, 8.604, 6.546]], "N": [[9.772, 10.172, 5.381], [10.032, 5.434, 2.795], [5.635, 1.581, 6.607], [4.974, 9.339, 6.425], [6.614, 4.263, 1.961], [8.353, 9.039, 9.509], [2.191, 6.494, 2.512], [0.921, 10.351, 0.608], [9.03, 5.031, 5.46], [8.884, 4.122, 0.398], [2.713, 7.831, 0.184]], "O": [[0.892, 4.102, 4.696], [4.715, 4.288, 6.427], [0.588, 6.75, 4.906], [2.869, 1.766, 1.803], [6.027, 8.837, 0.368], [3.555, 9.483, 2.21], [7.581, 6.839, 1.24], [7.291, 2.775, 8.583], [8.95, 7.931, 4.414], [5.407, 1.988, 2.791], [10.568, 10.55, 8.098], [8.206, 0.596, 7.678], [6.152, 5.196, 9.97], [6.827, 10.476, 4.783], [0.339, 2.169, 6.805], [6.27, 7.811, 8.472], [9.548, 1.41, 10.071], [0.08, 4.004, 8.887], [0.457, 8.04, 9.06], [9.222, 7.581, 6.876], [6.75, 3.827, 4.69], [3.01, 9.708, 8.19], [10.213, 7.758, 1.881], [2.536, 3.056, 7.055], [3.289, 2.993, 4.527], [8.989, 2.952, 3.628], [5.79, 10.284, 8.914], [8.328, 2.336, 6.104], [4.116, 7.127, 7.195], [0.16, 2.44, 1.548], [1.162, 1.362, 4.387], [4.783, 5.098, 3.773], [3.119, 8.175, 4.78], [7.334, 8.688, 2.719], [1.635, 2.055, 9.865], [2.059, 5.911, 8.286], [6.532, 6.993, 6.051], [4.026, 0.359, 4.515], [2.917, 5.516, 5.477], [9.531, 10.436, 2.908], [7.325, 6.172, 3.729], [3.988, 1.653, 8.756], [0.6, 5.804, 0.27], [4.969, 7.167, 1.983], [4.103, 4.244, 8.707], [1.406, 8.721, 6.562], [4.752, 3.053, 0.361], [3.689, 5.413, 0.5], [9.022, 6.116, 9.33], [1.175, 9.577, 3.479], [7.088, 1.897, 0.694], [3.716, 0.099, 10.459]], "Si": [[5.612, 7.855, 6.992], [5.443, 0.164, 5.573], [0.151, 0.171, 4.112], [6.676, 9.01, 9.474], [10.418, 5.269, 4.541], [9.946, 4.961, 9.922], [6.378, 4.875, 3.494], [6.026, 2.736, 1.547], [8.318, 3.545, 4.968], [4.219, 0.056, 8.908], [4.715, 4.566, 10.164], [4.003, 4.396, 4.977], [0.483, 1.416, 0.377], [3.467, 6.827, 1.333], [6.362, 7.942, 1.639], [0.607, 6.357, 1.889], [7.185, 1.852, 7.261]]}}, "structure_relaxed_by_dft": {"cubic_cell_side_angstrom": 10.565, "positions_angstrom": {"Al": [[4.346, 2.81, 7.444], [3.017, 9.572, 3.764], [9.698, 0.906, 6.668], [9.133, 10.549, 9.095], [8.588, 7.075, 2.785], [9.276, 7.675, 8.643], [2.295, 6.695, 4.335], [3.75, 1.767, 3.272], [8.181, 9.663, 4.064], [1.227, 9.37, 8.189], [1.669, 6.843, 9.622], [2.675, 9.548, 0.744], [9.609, 3.622, 2.147], [0.09, 9.456, 1.907], [1.179, 2.854, 8.217], [3.34, 1.857, 0.12], [8.158, 2.6, 10.109], [8.126, 6.658, 5.577], [7.372, 5.223, 0.593], [10.366, 8.303, 5.695], [3.439, 5.446, 7.377], [1.557, 2.712, 5.472], [3.237, 8.605, 6.537]], "N": [[9.758, 10.169, 5.372], [10.024, 5.431, 2.794], [5.624, 1.58, 6.6], [4.971, 9.326, 6.416], [6.596, 4.266, 1.96], [8.36, 9.029, 9.512], [2.189, 6.487, 2.51], [0.925, 10.343, 0.593], [9.031, 5.028, 5.466], [8.876, 4.118, 0.411], [2.717, 7.815, 0.168]], "O": [[0.907, 4.102, 4.676], [4.711, 4.29, 6.433], [0.588, 6.752, 4.897], [2.866, 1.769, 1.793], [6.021, 8.832, 0.368], [3.552, 9.451, 2.204], [7.579, 6.838, 1.242], [7.283, 2.774, 8.582], [8.948, 7.929, 4.409], [5.391, 1.989, 2.801], [0.001, 10.56, 8.084], [8.2, 0.597, 7.68], [6.155, 5.189, 9.957], [6.826, 10.471, 4.784], [0.328, 2.188, 6.785], [6.257, 7.801, 8.476], [9.545, 1.412, 10.073], [0.061, 3.974, 8.891], [0.461, 8.035, 9.041], [9.212, 7.588, 6.867], [6.742, 3.834, 4.687], [3.008, 9.718, 8.174], [10.205, 7.756, 1.875], [2.542, 3.023, 7.044], [3.288, 2.996, 4.526], [8.985, 2.949, 3.631], [5.804, 10.285, 8.912], [8.314, 2.331, 6.098], [4.102, 7.127, 7.207], [0.174, 2.444, 1.551], [1.18, 1.352, 4.387], [4.775, 5.115, 3.782], [3.118, 8.168, 4.777], [7.332, 8.688, 2.722], [1.643, 2.06, 9.852], [2.042, 5.87, 8.286], [6.524, 6.973, 6.057], [4.007, 0.359, 4.517], [2.911, 5.517, 5.49], [9.523, 10.439, 2.897], [7.321, 6.178, 3.729], [3.999, 1.659, 8.763], [0.591, 5.802, 0.265], [4.969, 7.156, 1.983], [4.095, 4.242, 8.705], [1.4, 8.724, 6.553], [4.76, 3.042, 0.359], [3.694, 5.396, 0.516], [9.011, 6.107, 9.314], [1.171, 9.564, 3.468], [7.093, 1.895, 0.706], [3.719, 0.094, 10.453]], "Si": [[5.603, 7.847, 6.991], [5.436, 0.162, 5.572], [0.15, 0.171, 4.108], [6.683, 9.001, 9.47], [10.414, 5.262, 4.543], [9.93, 4.95, 9.916], [6.368, 4.885, 3.492], [6.022, 2.728, 1.557], [8.311, 3.549, 4.97], [4.229, 0.057, 8.903], [4.716, 4.558, 10.162], [3.997, 4.398, 4.98], [0.493, 1.418, 0.375], [3.464, 6.821, 1.331], [6.356, 7.944, 1.644], [0.606, 6.351, 1.887], [7.173, 1.848, 7.259]]}}, "run_times": ["melt and quench on the learned potential PET-MAD-S 1.6 (with VASP's single points, to correct its pressure), 6 runs (100 to 103 atoms): 6,491 to 7,222 s each on 4 vCPUs (AMD EPYC).", "r²SCAN+rVV10 relaxation in VASP, 6 runs (100 to 103 atoms): 167 to 314 s each on 16 vCPUs (AMD EPYC, Intel Xeon).", "r²SCAN response to a field in VASP, 4 runs (100 to 103 atoms): 434 to 927 s each on 16 vCPUs (Intel Xeon).", "r²SCAN+rVV10 force constants in VASP, 4 runs (100 to 103 atoms): 353 to 659 s each on 16 vCPUs (AMD EPYC, Intel Xeon).", "r²SCAN+rVV10 elastic constants in VASP, 6 runs (100 to 103 atoms): 551 to 1,173 s each on 16 vCPUs (AMD EPYC, Intel Xeon).", "HSE06 levels in VASP, 4 runs (100 to 103 atoms): 102 to 161 s each on 16 vCPUs (AMD EPYC, Intel Xeon).", "r²SCAN optical spectrum in VASP, 4 runs (100 to 103 atoms): 355 to 690 s each on 16 vCPUs (AMD EPYC, Intel Xeon)."]}